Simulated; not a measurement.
{"formula": "BaN2", "space_group": "C2/c", "property": "surface energy and work function", "of": {"face": "(0 0 1)", "termination": "half a plane of N, with half a plane of N at 0.64 Å and Ba at 2.09 Å beneath it as cut"}, "method": {"name": "r²SCAN on a slab", "program": "dft", "known_error": "In our r²SCAN tests on four faces of Fe and Ni, work functions were 0.25 to 1.0 eV too low, and Fe's mean surface energy matched measurement; other magnets' are untested."}, "notes": ["The slab was started in the crystal's magnetic order, and no other was tried at the face.", "The surface stress is rough: in our test on one face of a metal, it went from 0.8 to 1.9 N/m with the mesh and the thickness.", "The cut isn't flat, but goes round some atoms.", "The cut breaks 31.7 Ba–N (2.66 to 3.03 Å) bonds per nm², for the two new faces together.", "The slab is bare and stoichiometric. A learned potential (PET-OMat) chose its cut and starting positions, from which r²SCAN relaxed it. A reconstruction may have been missed, and no other thickness was tried.", "The remaining notes are on the crystal's structure and ground state.", "r²SCAN makes azides too stable beside N₂. So an azide can seem stable though the real one would release energy by giving off N₂."], "caution": "The crystal's structure or ground state is in some doubt; see the notes after the results.", "structure": {"cell": {"a": 7.162, "b": 4.406, "c": 7.324, "beta": 105.28}, "sites": [["Ba", "4e", 0, 0.1989, 0.25], ["N", "8f", 0.2033, 0.3552, 0.9546]], "relaxed_in": "r²SCAN", "starting_structure": "a measured one from the Crystallography Open Database", "slab": {"atoms": 24, "thickness_A": 14.1, "surface_cell": {"a": 4.19, "b": 7.53, "gamma": 87.0}}}, "values": {"surface_energy_J_per_m2": 0.83, "work_function_eV": 2.82, "tensile_surface_stress_averaged_over_directions_N_per_m": -0.4, "outer_atoms_move_out_from_slab_middle_A": {"N": -0.33}}, "ground_state": {"method": "r²SCAN", "program": "dft", "energy_above_hull_meV_per_atom": 0, "magnetic_order": "antiferromagnetic"}, "notes_on_the_results": {"notes": ["Another cut of this face gives 0.9 J/m², as the mean of its two sides.", "The remaining notes are on the crystal's structure and ground state.", "An estimate puts this formula's other structure higher. It rests on a stored DFT result in the DFT code's r²SCAN.", "Only some starts reach its moments, and DFT often gives such a metal moments that the real one lacks, so this one's may not be real.", "In its magnetic order, a distortion strains the crystal by up to 0.3%, which is averaged out in the structure that is given."]}, "run_times": {"this_property": ["The learned potential PET-OMat, first guess at the structure, which DFT may not use (12 atoms): 15 s on 4 vCPUs (AMD EPYC).", "The learned potential PET-OMat, screening and relaxations of candidate slabs, 3 runs (at most 96 atoms): from 71 s (1 face) to 5.5 min (14 faces) on 16 vCPUs (AMD EPYC), summing to 8.1 min.", "r²SCAN relaxation in a fixed cell, 4 runs (spin-polarised, cell with vacuum): from 58 s (48 atoms, 25 k-points, 5 steps) to 3.9 min (36 atoms, 25 k-points, 6 steps) on 16 vCPUs (AMD EPYC), summing to 9.2 min.", "r²SCAN single point, 7 runs (spin-polarised): from 33 s (12 atoms, 1,008 k-points) to 4.9 min (36 atoms, 56 k-points, cell with vacuum) on 16 vCPUs (AMD EPYC), summing to 13 min.", "r²SCAN single point with band energies (48 atoms, 49 k-points, bands at 20 k-points, spin-polarised, cell with vacuum): 1.8 min on 16 vCPUs (AMD EPYC).", "Together these used 8.6 vCPU-hours.", "These runs were for 4 cuts of its faces together."]}}